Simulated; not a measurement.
{"formula": "GaNb4S8", "space_group": "F-43m", "property": "each d shell's own U and V, and the gap and moments with them", "method": {"name": "linear response for U and V in r²SCAN, starting from the crystal as relaxed in r²SCAN", "program": "dft", "settings": {"element": "Nb"}, "run_in": "r²SCAN+U+V", "as_run": ["The DFT code calculated U and V by linear response in r²SCAN, without spin and with no atom moved, and repeated that until they were self-consistent."], "by_quantity": ["band gap: r²SCAN with its own U and V"], "in_general": "U, the repulsion within a d shell, and V, that with the ligands' p shells, come from their occupations' response to shifted levels, self-consistently in r²SCAN, on the ground state's structure and magnetic order. A U belongs to its functional and orbitals, here the 2+ ions'. Gaps missed measured ones by 0.4 eV on average in chlorides, bromides and chalcogenides, and 1 in oxides. MnF₂'s is over 3 eV too narrow. The DFT code calculates the states, their responses and each U and V. Our own scripts take means, gaps and orbitals' shares from its outputs, and the middle of any V that it gives only as a range.", "caveats": ["U and V are calculated, but the orbitals on which they act were chosen here partly for giving gaps nearer to some measured ones, perhaps including this crystal's."]}, "notes": ["The DFT code calculated U and V by linear response in r²SCAN, without spin and with no atom moved, and repeated that until they were self-consistent."], "structure": {"cell": {"a": 10.033}, "sites": [["Ga", "4a", 0, 0, 0], ["Nb", "16e", 0.3949, 0.3949, 0.3949], ["S", "16e", 0.1324, 0.1324, 0.1324], ["S", "16e", 0.6318, 0.6318, 0.6318]], "relaxed_in": "r²SCAN", "starting_structure": "a measured one from the Crystallography Open Database"}, "values": {"mean_U_by_linear_response_in_r²SCAN_in_eV": 4.06, "mean_V_to_the_ligands_by_linear_response_in_r²SCAN_in_eV": 0.66, "band_gap_by_r²SCAN+U+V_in_eV": 0, "band_gap_by_r²SCAN+U_with_its_own_U_and_no_V_in_eV": 0, "largest_moment_of_an_atom_by_r²SCAN+U+V_in_μB": 0}, "notes_on_the_results": {"notes": ["U: Nb 4.06 eV. V: Nb–S 0.72 eV at 2.41 Å and 0.61 eV at 2.66 Å.", "Raising the d levels of one Nb atom drives electrons out of its shell at 1.21 per eV with the potential held, and at 0.225 once the other electrons have responded. U is roughly the difference of those two rates' reciprocals.", "Occupations of the natural d orbitals, out of 1: Nb, 3.59 electrons, 0.41 × 2, 0.36, 0.31 × 2 of each spin.", "Band gap: U and V, the same U alone and plain r²SCAN all give none.", "Within 0.3 eV of the Fermi level the states are 83% Nb d and 9% S p. Here d is counted on the 2+ ions' orbitals.", "The run has no spin, as the ground state has no moments, so its U can't open a Mott gap."]}, "run_times": {"this_calculation": ["r²SCAN+U+V self-consistent Hubbard parameters by DFPT with ground states and bands (13 atoms, 4×4×4 k-mesh, 4-point q-mesh): 4.3 min on 16 vCPUs (AMD EPYC)."]}}